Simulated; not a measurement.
{"formula": "YCuO2", "space_group": "R-3m", "property": "point defect", "of": {"defect": "interstitial Cu"}, "method": {"name": "r²SCAN supercell at one k-point, searched from several starting structures in PBEsol, corrected for its size, and set against HSE06's band edges", "program": "VASP 6.6.1, with our DFT code for the band edges and the permittivity, and pydefect 0.10.1 for the correction", "known_error": "This sort of defect wasn't checked systematically, but donors' levels deeper than 0.1 eV were 0.4 eV from measured ones on average, and anion vacancies' 0.6 eV; formation energies were 0.5 eV off for Schottky and Frenkel pairs, nearly all in halides, and a like calculation of neutral oxygen vacancies was 0.8 eV off."}, "notes": ["Charges from +3 to −1 were calculated, in a supercell of 64 atoms whose images lie 9.9 Å apart. There, at one mean-value k-point, away from Γ, VASP relaxed ten defect structures with PBEsol, and then, with r²SCAN, the best at each charge that the defect held. A relaxation stops, often at its first step in the second functional, once it is predicted to gain under 4 meV more in the first or 8 meV in the second, and that gain is counted. One that runs out of steps may have up to 50 meV left. The size correction (after Kumagai and Oba) uses a static permittivity of 7.7 to 11.7 by axis.", "Where Cu has a partly filled d or f shell, its levels are less sure, since r²SCAN misplaces such a shell.", "O₂ is taken as no richer than at 1000 K and 1 bar, and all else is at 0 K.", "Each charge's spin was chosen in PBEsol, at a k-point that splits degenerate levels, so a higher one may be the true one. Only its likeliest places were calculated, so a lower one may have been missed. Only the nearest neighbours are listed, so longer bonds may be left out. HSE06 often makes so wide a gap too narrow, by a few tenths of an eV or, in the widest, by over 2 eV, so levels may lie further from one edge or both than is given, and one just inside the true gap may be missed. The edges' error also passes into the formation energies of charged states, and of those with a shallow or localised carrier.", "The remaining notes are on the crystal's structure and ground state.", "r²SCAN binds monovalent Cu in oxides too weakly against divalent Cu and the metal, by about 0.1 eV for each Cu atom in our test against measurement. So it makes Cu₂O unstable against CuO and Cu, though the real one is stable.", "r²SCAN puts Cu's and Ag's filled d levels too high, so such a compound's gap is typically 0.8 to 1.5 eV too narrow, and can close."], "caution": "Some of these results are doubtful; see the notes after them.", "values": {"host_band_gap_eV": 3.92, "stable_charges": [1, 0, -1], "transition_levels": [{"charges": "+1/0", "above_valence_band_eV": 2.51, "below_conduction_band_eV": 1.4}, {"charges": "0/-1", "above_valence_band_eV": 2.85, "below_conduction_band_eV": 1.06}], "formation_energy_with_fermi_level_at_valence_band_top_eV": {"+1": 0.0, "0": 2.52, "-1": 5.37}, "formation_energy_with_fermi_level_in_mid_gap_eV": 1.96, "growth_for_these_energies": {"favours_the_defect": "most", "chemical_potentials_from_elements_at_0_K_eV": {"Cu": 0.0}, "in_equilibrium_with": ["the phases into which the crystal would decompose, in its place", "elemental Cu"]}, "unpaired_electrons": {"+1": 0, "0": 1, "-1": 0}, "capture_of_a_carrier": {"charge_before": 0, "captures": "hole", "zero_phonon_line_eV": 2.51, "relaxation_energy_eV": 0.59, "mean_phonon_energy_meV": 43, "huang_rhys_factor": null, "classical_barrier_to_nonradiative_capture_eV": 1.55, "emission_peak_if_radiative_eV": 1.92, "emission_width_at_300_K_eV": 0.46}}, "structure": {"cell": {"a": 3.533, "c": 17}, "sites": [["Y", "3a", 0, 0, 0], ["Cu", "3b", 0, 0, 0.5], ["O", "6c", 0, 0, 0.3936]], "relaxed_in": "r²SCAN", "starting_structure": "a calculated one from the Materials Project"}, "ground_state": {"method": "r²SCAN", "program": "our DFT code", "energy_above_hull_meV_per_atom": 21, "magnetic_order": "none"}, "notes_on_the_results": {"notes": ["Aligned by the mean electrostatic potential, HSE06's valence-band top lies 0.73 eV below r²SCAN's, and its conduction-band bottom 0.23 eV above r²SCAN's, whose gap is 2.95 eV with the supercell's settings. Unless it is said below, a deep level stays put while those edges move, so its depth changes by that edge's shift.", "At a charge of +1, it has 3 O at 2.16 to 2.20 Å and 3 Cu at 2.38 Å. At a charge of 0, with one unpaired electron and 61% of the atoms' spin on four Cu, it has 3 Cu at 2.36 Å, 3 O at 2.48 to 2.54 Å and 4 Y at 3.01 to 3.15 Å. At a charge of −1, it has 3 Cu at 2.39 Å, 3 O at 2.68 to 2.77 Å and 4 Y at 2.81 to 3.16 Å.", "These energies put the crystal 21 meV per atom above its competing phases of other formulas, which is within the functional's error, so it is taken as level with them, which narrows the chemical potentials' range or fixes them.", "At a charge of 0 the defect can capture a hole from the valence-band top, which frees 2.51 eV. The atoms then move, by 6.3 amu^½ Å in mass-weighted distance, and give 0.59 eV to phonons, so the emission peaks at 1.92 eV. Of that relaxation, 0.19 eV is the correction for the cell's size, mostly for the ions' polarisation beyond it. The motion and its forces are only those within the cell. By the forces that set off that motion, the phonons' mean energy is 43 meV, and so the Huang–Rhys factor is 14. That makes the band 0.38 eV wide at half its height in the cold, and 0.46 eV at 300 K. The two states' parabolas cross 1.6 eV up, which is the classical barrier to capture without light. Any error in HSE06's gap passes into these energies. Stiff modes rule the phonons' mean energy, and far softer ones the atoms' motion, so that Huang–Rhys factor can't be trusted. The hole is taken from its band's edge, though by this method it first traps itself in this crystal, by 0.17 eV, which would lower the zero-phonon line by as much. In our tests in GaN, this method's emission peaks were 0.15 to 0.9 eV too low.", "Another form of this crystal is 1 meV per atom lower, so this one may be unstable to a distortion that this supercell can't hold."]}, "run_times": {"this_property": ["Our DFT code, r²SCAN single point (4 atoms, 196 k-points): 4 s on 4 vCPUs (AMD EPYC).", "Our DFT code, HSE06 single point with band energies, 2 runs (4 atoms, 196 k-points): 15 s (bands at 1 k-point) and 17 s (bands at 3 k-points) on 16 vCPUs (AMD EPYC).", "Our DFT code, r²SCAN single point with band energies (4 atoms, 320 k-points, bands at 4 k-points): 4 s on 4 vCPUs (AMD EPYC).", "Our DFT code, r²SCAN DFPT Γ-point phonons, permittivity and Born charges with their ground state (4 atoms, 256 k-points, further k-points of its own for the field's response): 19 s on 4 vCPUs (AMD EPYC).", "pydefect, finite-size charge corrections, 12 runs: 3 s each on 4 vCPUs (AMD EPYC), summing to 36 s.", "Its runs, timed or not, include those on the perfect crystal, and any on an element, but not those behind its hull of competing phases."]}}